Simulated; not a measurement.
{"formula": "CeCo2Cl8", "space_group": "C2/c", "property": "magnetic ordering temperature, exchange couplings and magnons", "method": {"name": "r²SCAN+U+rVV10 (U = 2.3 eV on Co) fit to collinear orders' energies, with a classical Monte Carlo", "program": "The DFT code and UppASD 6.0.2", "known_error": "On oxides and fluorides with a U it was mostly too low, and came within a quarter of the measured ordering temperature for 7 of 9 in our first test but only 1 of 11 in a second, where it gave 0.1 to 2 times the measured one, and it was far too high for a ferromagnetic iodide."}, "notes": ["These values belong to the calculated collinear order, which may well not be the real one, and another order would have others.", "The Curie–Weiss temperature is much rougher than an ordering temperature, and can have the wrong sign where couplings compete.", "A coupling's neighbours are the number of such pairs that an atom of its first site has, on average.", "With the same couplings, quantum spins S would have mean-field and Curie–Weiss temperatures (S + 1)/S times as large as these classical ones.", "With a U the couplings and magnons may still be too strong. Classical spins order too low, which can hide that in the temperature.", "The remaining notes are on the crystal's structure and ground state.", "In our tests on five chlorides and bromides, the gap in r²SCAN with a U was up to 1.5 eV too narrow.", "r²SCAN+U+rVV10 can choose the wrong magnetic order, or give one to a crystal that really has none."], "caution": "Some of these results are doubtful; see the notes after them.", "structure": {"cell": {"a": 15.549, "b": 6.264, "c": 13.399, "beta": 128.86}, "sites": [["Ce", "4e", 0, -0.2487, 0.25], ["Co", "8f", 0.001, 0.2503, 0.4381], ["Cl", "8f", 0.1258, 0.446, 0.2684], ["Cl", "8f", 0.1075, 0.0719, 0.6503], ["Cl", "8f", 0.1086, 0.574, 0.5079], ["Cl", "8f", 0.1272, 0.0562, 0.415]], "relaxed_in": "r²SCAN+U+rVV10 (U = 2.3 eV on Co)", "starting_structure": "a calculated one from the Alexandria database"}, "values": {"neel_temperature_K": null, "mean_field_temperature_K": 13, "curie_weiss_temperature_K": 6.4, "model_keeps_the_order": true, "magnon_bandwidth_meV": 4.1, "fastest_magnon_speed_km_per_s": 0.52, "mean_spins_with_what_they_induce_μB": {"Co": 3.0}, "chief_couplings": [{"pair": "Co–Co", "distance_Å": 3.55, "neighbours": 1, "spins": "parallel", "J_meV": 1.35}, {"pair": "Co–Co", "distance_Å": 3.55, "neighbours": 1, "spins": "parallel", "J_meV": 1.29}, {"pair": "Co–Co", "distance_Å": 6.32, "neighbours": 2, "spins": "opposed", "J_meV": -0.08}, {"pair": "Co–Co", "distance_Å": 6.83, "neighbours": 1, "spins": "parallel", "J_meV": -0.16}, {"pair": "Co–Co", "distance_Å": 6.83, "neighbours": 2, "spins": "opposed", "J_meV": -0.04}, {"pair": "Co–Co", "distance_Å": 7.4, "neighbours": 2, "spins": "opposed", "J_meV": -0.15}, {"pair": "Co–Co", "distance_Å": 7.4, "neighbours": 2, "spins": "opposed", "J_meV": -0.14}]}, "ground_state": {"method": "r²SCAN+U+rVV10", "program": "dft", "energy_above_hull_meV_per_atom": 48, "magnetic_order": "antiferromagnetic", "kind_of_order_is_decided_in_this_method": false}, "notes_on_the_results": {"notes": ["The couplings are from the energies of collinear orders, with the relaxed crystal held. 17 runs were made, in cells of up to 44 atoms, of which 1 is left out, for moments that changed their sizes or directions. The k-meshes have 24 to 45 points.", "They are fitted to E = −Σ J e·e over pairs of unit vectors, so a positive J favours parallel spins. There are 9 couplings, out to 7.4 Å, which take in those of longer bonds. Of the couplings, 2 are too small to tell from none, and taken as none. The fit misses the energies by 0.02 meV per spin, where those energies span 3.3 meV per spin.", "All of one atom's couplings add up to: Co +3.31 meV. In such a sum each counts as positive where it favours this order. In the model, parallel spins lie 0.83 meV per spin above this order, with the structure held.", "This order isn't quite stable in the model, but cooling it in UppASD finds nothing that is lower by a thousandth of its energy.", "In a classical Monte Carlo (UppASD) it orders at 6.2 K, against 13 K in mean field. In two directions or three the order has next to no stiffness against a slow twist, since its couplings are weak there, or cancel. The Monte Carlo's figure then rests on what little holds the order together, and on the shape of the sample that was simulated, so it isn't given as a value. Whether and where the real crystal orders would also depend on quantum fluctuations and on the anisotropy, which is left out.", "The magnons are from linear spin-wave theory without anisotropy. The long waves' speed in the slowest direction couldn't be settled.", "The remaining notes are on the crystal's structure and ground state.", "The crystal's relaxation moved far from the starting structure.", "The magnetic order is undecided, since the lowest states are too close to rank with confidence."]}, "run_times": {"this_property": ["r²SCAN+U+rVV10 single point, 15 runs (spin-polarised): from 1.7 min to 16 min (both of those: 44 atoms, 24 k-points) on 16 vCPUs, summing to 99 min.", "r²SCAN+U+rVV10 single point, 2 runs (44 atoms, 24 k-points, spin-polarised): 7.4 to 20 min each on 32 vCPUs.", "UppASD, classical Heisenberg Monte Carlo temperature scan with the model's ground state and spin waves (4 spins and 22 couplings per cell, supercells of some thousands of spins): 20 s on 16 vCPUs (AMD EPYC).", "Together these used 41 vCPU-hours."]}}